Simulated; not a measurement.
{"formula": "CoNi12Al3", "space_group": "P4/mmm", "property": "magnetocrystalline anisotropy and orbital moments", "method": {"name": "r²SCAN with spin–orbit coupling, in the projected form, by second variation, summed by tetrahedra, without the spins' canting", "program": "dft", "known_error": "On 20 ferromagnetic metals in our tests, given their measured structures and orders, it had the measured easy direction for 16 and the anisotropy constant within a factor of two for 10, but another order can reverse its sign. r²SCAN has no unique form for spins that can tilt. On 60 random magnets with small cells, in the DFT code but with smearing, older PAW data and coarser k-meshes, the spin–orbit part in its multicollinear form, which we trust less, differed from the projected form's by a median of 21%, and had the other sign for 6."}, "notes": ["The anisotropy field is 2K/M, the magnetic hardness is √(K/μ₀M²), and the bound on the energy product is for a coercivity as large as that field.", "The anisotropy is for 0 K, and includes the dipolar energy. We haven't tested the orbital moments against measurements.", "An element's sites are numbered as they come in the structure.", "The remaining notes are on the crystal's structure and ground state.", "r²SCAN puts the magnetic metals Cr, Fe and Co too low in energy beside many of their compounds, so one that has been made can seem unstable, most of all where that element is among its competing phases.", "r²SCAN can give a metal moments that are too large, or that the real one lacks, and can choose the wrong order."], "values": {"anisotropy_constant_MJ_per_m3": 0.34, "anisotropy_energy_meV_per_magnetic_atom": 0.062, "easy_axis": "c", "direction_is_clear_of_the_k_point_error": true, "anisotropy_field_T": 1.8, "magnetic_hardness_parameter": 1.35, "bound_on_the_energy_product_kJ_per_m3": 47, "spin_magnetisation_T": 0.48, "orbital_moments_μB": {"spins along c": {"Co": 0.081, "Ni1": 0.055, "Ni2": 0.018, "Ni3": 0.018, "Ni4": 0.038, "Ni5": 0.02}, "spins along a": {"Co": 0.078, "Ni1": 0.044, "Ni2": 0.023, "Ni3": 0.021, "Ni4": 0.037, "Ni5": 0.019}}}, "structure": {"cell": {"a": 3.51, "c": 14.123}, "sites": [["Co", "1a", 0, 0, 0], ["Ni", "1c", 0.5, 0.5, 0], ["Ni", "1d", 0.5, 0.5, 0.5], ["Ni", "2h", 0.5, 0.5, 0.2486], ["Ni", "4i", 0, 0.5, 0.1223], ["Ni", "4i", 0, 0.5, 0.3744], ["Al", "1b", 0, 0, 0.5], ["Al", "2g", 0, 0, 0.25]], "relaxed_in": "r²SCAN", "starting_structure": "a calculated one from the Alexandria database"}, "ground_state": {"method": "r²SCAN", "program": "dft", "energy_above_hull_meV_per_atom": 6, "magnetic_order": "ferromagnetic"}, "notes_on_the_results": {"notes": ["Spin–orbit coupling is added to the collinear state by second variation. In r²SCAN the spin moments within atomic spheres are Co 2.22, Ni1 0.75, Ni2 0.37, Ni3 0.39, Ni4 0.65, Ni5 0.35, Al1 −0.04, Al2 −0.03 μB. The magnetic atoms are taken to be those of Co, Ni1 and Ni4.", "The easy axis is c. Spins at right angles to it, along a, cost 0.062 meV per magnetic atom more, so K = 0.340 MJ/m³, to within about 0.054 from the k-points and how they are summed.", "In meV per magnetic atom, the energy along a less that along c is made of +0.052 from spin–orbit coupling in second variation with smearing, +0.020 from removing the smearing and −0.010 from the dipolar fields between the atoms (without a sample's shape). Half the change in each element's spin–orbit energy is Co +0.045, Ni +0.007, Al +0.000. That splits what two elements cause together equally between them, and would add up to the first part if second order were exact.", "Orbital moments are means over a site's atoms, projected on orthogonalised (Löwdin) atomic orbitals, in second variation, and positive where parallel to the atom's spin.", "The dipolar part is summed over the spin density of the run without spin–orbit coupling. It leaves out each atom's field on itself, taking an atom to be all the points that lie nearest to it.", "In its projected form, r²SCAN sees the spin density only along the direction that is being tested, so a tilt of the spins away from that direction has no exchange field. Symmetry lets the spins cant when they lie along some of these directions. The projected form leaves out the energy of that canting, which can exceed the whole anisotropy, and reverse its sign.", "The moments in this calculation differ from the ground state's by up to 0.11 μB, so it may be in another electronic state, with another anisotropy.", "The finest k-mesh has 2,904 points. The directions' energies are summed on it by tetrahedra, which have no smearing but converge more slowly with the k-mesh. The density, the spin and orbital moments and the elements' shares have a Gaussian smearing of 0.1 eV. The PAW data and the cutoff, of 561 eV, are the defaults of the DFT code."]}, "run_times": {"this_property": ["r²SCAN single point (16 atoms, 363 k-points, spin-polarised): 51 s on 8 vCPUs (Intel Xeon).", "NumPy and SciPy, dipolar sum over the spin density: 7 s on 8 vCPUs (Intel Xeon).", "r²SCAN single point with force-theorem magnetic anisotropy, continued from the converged state (16 atoms, 363 k-points, 2,904-point k-mesh for the non-self-consistent bands, spin-polarised): 10 min on 8 vCPUs (Intel Xeon).", "Together these used 92 vCPU-minutes."]}}